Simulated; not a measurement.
{"formula": "SrRhPtAl5", "space_group": "Imm2", "property": "Bader charges", "method": {"name": "r²SCAN, with Bader's analysis of the density", "program": "our DFT code", "known_error": "In our tests on over 100 crystals, our DFT code's and VASP's mean charges of an element differed by 0.01 e in the median, and by about 0.3 e at most, in perchlorates, where our DFT code's match a calculation with all the electrons."}, "notes": ["Sites are numbered by element in the order of the structure's list, and are given only where an element's atoms differ by 0.05 e or more.", "A Bader charge is not an oxidation state: in a salt it's usually smaller, and in an alloy it also counts how the atoms share the space.", "Our own script averages the atoms' charges, and gives any maximum of the density on a bond between two like atoms of a non-metal or metalloid to those atoms.", "Electrons between the atoms, as in an electride, count as an atom's unless the density has a maximum there.", "The values leave out spin–orbit coupling."], "structure": {"cell": {"a": 4.11, "b": 7.312, "c": 10.048}, "sites": [["Sr", "2a", 0, 0, 0], ["Rh", "2b", 0, 0.5, 0.2323], ["Pt", "2b", 0, 0.5, 0.7622], ["Al", "2b", 0, 0.5, 1.0001], ["Al", "4d", 0, 0.1862, 0.6587], ["Al", "4d", 0, 0.1916, 0.3381]], "relaxed_in": "r²SCAN", "starting_structure": "a calculated one from the Open Quantum Materials Database"}, "values": {"mean_charges_e": {"Sr": 1.37, "Rh": -4.05, "Pt": -4.17, "Al": 1.37}, "charges_of_unlike_sites_e": {"Al1": 1.51, "Al2": 1.36, "Al3": 1.3}, "mean_basin_volumes_Å3": {"Sr": 19.0, "Rh": 36.8, "Pt": 38.7, "Al": 11.3}}, "ground_state": {"method": "r²SCAN", "program": "our DFT code", "energy_above_hull_meV_per_atom": 40, "magnetic_order": "none"}, "run_times": {"this_property": ["Our DFT code, r²SCAN single point with Bader charges (8 atoms, 576 k-points): 54 s on 4 vCPUs (Intel Xeon)."]}}